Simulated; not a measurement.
{"formula": "Zr3O2", "space_group": "R-3c", "property": "core-level binding energy in X-ray photoemission", "of": {"line": "Zr 3d5/2"}, "method": {"name": "HSE06 without the valence electrons' spin–orbit coupling, with a core electron lifted to the Fermi level on one atom in a supercell of 40 atoms, and the valence electrons relaxed (ΔSCF)", "program": "dft", "known_error": "In our tests without moments, this calculation in HSE06 put 15 measured lines of elements past Ti too low by 0.4 to 2.8 eV, so only differences between one element's crystals should be set against measurements."}, "notes": ["The energies are the calculation's own, with no measured line to set their scale. In the supercell, the DFT code's search for a lower state of the electrons was off. Satellites, vibrations and surfaces are left out."], "structure": {"cell": {"a": 5.603, "c": 15.866}, "sites": [["Zr", "18e", 0.3312, 0, 0.25], ["O", "12c", 0, 0, 0.1627]], "relaxed_in": "r²SCAN", "starting_structure": "a calculated one from the Alexandria database"}, "values": {"binding_energy_from_the_fermi_level_eV": 178.69, "counted_from": "the Fermi level"}, "ground_state": {"method": "r²SCAN", "program": "dft", "energy_above_hull_meV_per_atom": 64, "magnetic_order": "none"}, "notes_on_the_results": {"notes": ["The same calculation in plain r²SCAN gives 179.98 eV. Part of that difference is the core's own, and alike in all of the element's crystals."]}, "run_times": {"this_property": ["HSE06 single point (10 atoms, 200 k-points): 71 s on 16 vCPUs (Intel Xeon).", "HSE06 ΔSCF core-level binding energy from a ground state and a spin-polarised core-hole run (40 atoms, 50 k-points): 32 min on 32 vCPUs (Intel Xeon).", "r²SCAN single point (10 atoms, 200 k-points): 7 s on 4 vCPUs (Intel Xeon).", "r²SCAN ΔSCF core-level binding energy from a ground state and a spin-polarised core-hole run (40 atoms, 50 k-points): 2.1 min on 16 vCPUs (Intel Xeon).", "Together these used 18 vCPU-hours."]}}